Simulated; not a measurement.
{"formula": "AlTi2O5", "space_group": "Cmcm", "property": "shifts of the vibrations at Γ with pressure", "method": {"name": "harmonic modes at Γ, from force constants by displacements in r²SCAN+U, in cells with 1% less and more volume, with the shape and atoms relaxed, in the same magnetic order", "program": "The DFT code, with our own scripts for the modes and their slopes", "known_error": "We haven't tested a magnet's slopes against measurement, but in 14 insulators without moments, half of 62 measured slopes, all under 10 cm⁻¹ per GPa, were met within 0.4."}, "notes": ["A Grüneisen parameter is −d ln ν/d ln V, and a slope is that times the frequency over the bulk modulus, both at zero pressure and 0 K.", "A line whose frequency is imaginary or zero is given no shift.", "In our tests, two codes' Grüneisen parameters differed by up to 0.15 for lines above 170 cm⁻¹, and mostly by up to 0.4 for those from 90 to 150, and none under 90 was compared. For a line near 90 cm⁻¹ that pressure softens fast, they were −5.9 and −4.4.", "Polar modes are taken at their transverse frequencies.", "A negative frequency is an imaginary one.", "Wavevectors q are in the reciprocal axes of the conventional cell.", "The remaining notes are on the crystal's structure and ground state.", "r²SCAN+U can choose the wrong magnetic order, or give one to a crystal that really has none.", "A U can give moments to a compound with one d electron that really has none, as it does the metal SrVO₃, and VO₂, whose ions really pair."], "caution": "The crystal's structure or ground state is in some doubt; see the notes after the results.", "values": {"highest_mode_slope_cm-1_per_GPa": null, "highest_mode_gruneisen_parameter": null, "least_gruneisen_parameter_of_modes_from_50_cm-1": null, "modes": [{"frequency_cm-1": -686, "symmetry": "B1u", "allowed_in": "infrared", "gruneisen_parameter": null, "slope_cm-1_per_GPa": null, "kinetic_energy_and_motion": "O 92%; stretches Ti–O"}, {"frequency_cm-1": 143, "symmetry": "B1g", "allowed_in": "Raman", "gruneisen_parameter": null, "slope_cm-1_per_GPa": null, "kinetic_energy_and_motion": "O 47%, Ti 31%, Al 22%"}, {"frequency_cm-1": 149, "symmetry": "B1u", "allowed_in": "infrared", "gruneisen_parameter": null, "slope_cm-1_per_GPa": null, "kinetic_energy_and_motion": "O 52%, Ti 47%"}, {"frequency_cm-1": 153, "symmetry": "B3g", "allowed_in": "Raman", "gruneisen_parameter": null, "slope_cm-1_per_GPa": null, "kinetic_energy_and_motion": "Ti 70%, O 30%"}, {"frequency_cm-1": 158, "symmetry": "Au", "allowed_in": "neither Raman nor infrared", "gruneisen_parameter": null, "slope_cm-1_per_GPa": null, "kinetic_energy_and_motion": "Ti 73%, O 27%"}, {"frequency_cm-1": 165, "symmetry": "Ag", "allowed_in": "Raman", "gruneisen_parameter": null, "slope_cm-1_per_GPa": null, "kinetic_energy_and_motion": "Ti 41%, O 37%, Al 22%"}, {"frequency_cm-1": 192, "symmetry": "B2g", "allowed_in": "Raman", "gruneisen_parameter": null, "slope_cm-1_per_GPa": null, "kinetic_energy_and_motion": "O 93%"}, {"frequency_cm-1": 207, "symmetry": "B1g", "allowed_in": "Raman", "gruneisen_parameter": null, "slope_cm-1_per_GPa": null, "kinetic_energy_and_motion": "O 52%, Ti 48%"}, {"frequency_cm-1": 217, "symmetry": "B2u", "allowed_in": "infrared", "gruneisen_parameter": null, "slope_cm-1_per_GPa": null, "kinetic_energy_and_motion": "O 57%, Ti 43%"}, {"frequency_cm-1": 217, "symmetry": "B2g", "allowed_in": "Raman", "gruneisen_parameter": null, "slope_cm-1_per_GPa": null, "kinetic_energy_and_motion": "Ti 87%"}, {"frequency_cm-1": 218, "symmetry": "Ag", "allowed_in": "Raman", "gruneisen_parameter": null, "slope_cm-1_per_GPa": null, "kinetic_energy_and_motion": "Ti 69%, O 22%"}, {"frequency_cm-1": 226, "symmetry": "B1u", "allowed_in": "infrared", "gruneisen_parameter": null, "slope_cm-1_per_GPa": null, "kinetic_energy_and_motion": "O 68%, Ti 29%"}, {"frequency_cm-1": 251, "symmetry": "B3g", "allowed_in": "Raman", "gruneisen_parameter": null, "slope_cm-1_per_GPa": null, "kinetic_energy_and_motion": "O 84%; stretches Ti–O"}, {"frequency_cm-1": 257, "symmetry": "B3u", "allowed_in": "infrared", "gruneisen_parameter": null, "slope_cm-1_per_GPa": null, "kinetic_energy_and_motion": "Ti 39%, O 38%, Al 23%"}, {"frequency_cm-1": 271, "symmetry": "Au", "allowed_in": "neither Raman nor infrared", "gruneisen_parameter": null, "slope_cm-1_per_GPa": null, "kinetic_energy_and_motion": "O 84%, Ti 16%"}, {"frequency_cm-1": 305, "symmetry": "B2u", "allowed_in": "infrared", "gruneisen_parameter": null, "slope_cm-1_per_GPa": null, "kinetic_energy_and_motion": "O 61%, Ti 38%"}, {"frequency_cm-1": 310, "symmetry": "B3g", "allowed_in": "Raman", "gruneisen_parameter": null, "slope_cm-1_per_GPa": null, "kinetic_energy_and_motion": "Ti 50%, O 45%"}, {"frequency_cm-1": 312, "symmetry": "B1g", "allowed_in": "Raman", "gruneisen_parameter": null, "slope_cm-1_per_GPa": null, "kinetic_energy_and_motion": "Al 60%, O 25%"}, {"frequency_cm-1": 324, "symmetry": "B3u", "allowed_in": "infrared", "gruneisen_parameter": null, "slope_cm-1_per_GPa": null, "kinetic_energy_and_motion": "O 55%, Al 44%"}, {"frequency_cm-1": 371, "symmetry": "Ag", "allowed_in": "Raman", "gruneisen_parameter": null, "slope_cm-1_per_GPa": null, "kinetic_energy_and_motion": "O 82%, Ti 17%"}, {"frequency_cm-1": 385, "symmetry": "B1u", "allowed_in": "infrared", "gruneisen_parameter": null, "slope_cm-1_per_GPa": null, "kinetic_energy_and_motion": "O 64%, Ti 36%; stretches Ti–O"}, {"frequency_cm-1": 411, "symmetry": "B2u", "allowed_in": "infrared", "gruneisen_parameter": null, "slope_cm-1_per_GPa": null, "kinetic_energy_and_motion": "Al 39%, O 37%, Ti 25%"}, {"frequency_cm-1": 411, "symmetry": "B3g", "allowed_in": "Raman", "gruneisen_parameter": null, "slope_cm-1_per_GPa": null, "kinetic_energy_and_motion": "Al 69%, O 23%"}, {"frequency_cm-1": 434, "symmetry": "B3g", "allowed_in": "Raman", "gruneisen_parameter": null, "slope_cm-1_per_GPa": null, "kinetic_energy_and_motion": "O 91%; stretches Ti–O"}, {"frequency_cm-1": 435, "symmetry": "Ag", "allowed_in": "Raman", "gruneisen_parameter": null, "slope_cm-1_per_GPa": null, "kinetic_energy_and_motion": "O 82%, Al 17%; stretches Al–O"}, {"frequency_cm-1": 444, "symmetry": "B1u", "allowed_in": "infrared", "gruneisen_parameter": null, "slope_cm-1_per_GPa": null, "kinetic_energy_and_motion": "Al 58%, Ti 25%, O 17%; stretches Al–O"}, {"frequency_cm-1": 475, "symmetry": "B2u", "allowed_in": "infrared", "gruneisen_parameter": null, "slope_cm-1_per_GPa": null, "kinetic_energy_and_motion": "O 75%, Ti 19%"}, {"frequency_cm-1": 479, "symmetry": "B3u", "allowed_in": "infrared", "gruneisen_parameter": null, "slope_cm-1_per_GPa": null, "kinetic_energy_and_motion": "O 72%, Al 17%; stretches Ti–O and Al–O"}, {"frequency_cm-1": 481, "symmetry": "B3g", "allowed_in": "Raman", "gruneisen_parameter": null, "slope_cm-1_per_GPa": null, "kinetic_energy_and_motion": "O 44%, Ti 43%"}, {"frequency_cm-1": 482, "symmetry": "Ag", "allowed_in": "Raman", "gruneisen_parameter": null, "slope_cm-1_per_GPa": null, "kinetic_energy_and_motion": "O 75%, Al 19%"}, {"frequency_cm-1": 498, "symmetry": "B2u", "allowed_in": "infrared", "gruneisen_parameter": null, "slope_cm-1_per_GPa": null, "kinetic_energy_and_motion": "O 54%, Al 38%; stretches Al–O and Ti–O"}, {"frequency_cm-1": 506, "symmetry": "Ag", "allowed_in": "Raman", "gruneisen_parameter": null, "slope_cm-1_per_GPa": null, "kinetic_energy_and_motion": "Ti 42%, O 39%, Al 19%; stretches Ti–O"}, {"frequency_cm-1": 507, "symmetry": "B1g", "allowed_in": "Raman", "gruneisen_parameter": null, "slope_cm-1_per_GPa": null, "kinetic_energy_and_motion": "O 79%, Al 17%; stretches Al–O"}, {"frequency_cm-1": 508, "symmetry": "B3g", "allowed_in": "Raman", "gruneisen_parameter": null, "slope_cm-1_per_GPa": null, "kinetic_energy_and_motion": "O 90%; stretches Ti–O"}, {"frequency_cm-1": 522, "symmetry": "B1u", "allowed_in": "infrared", "gruneisen_parameter": null, "slope_cm-1_per_GPa": null, "kinetic_energy_and_motion": "O 76%, Al 24%"}, {"frequency_cm-1": 556, "symmetry": "Au", "allowed_in": "neither Raman nor infrared", "gruneisen_parameter": null, "slope_cm-1_per_GPa": null, "kinetic_energy_and_motion": "O 89%; stretches Ti–O"}, {"frequency_cm-1": 570, "symmetry": "Ag", "allowed_in": "Raman", "gruneisen_parameter": null, "slope_cm-1_per_GPa": null, "kinetic_energy_and_motion": "O 69%, Ti 20%; stretches Ti–O"}, {"frequency_cm-1": 604, "symmetry": "B2u", "allowed_in": "infrared", "gruneisen_parameter": null, "slope_cm-1_per_GPa": null, "kinetic_energy_and_motion": "O 91%; stretches Ti–O"}, {"frequency_cm-1": 624, "symmetry": "B2g", "allowed_in": "Raman", "gruneisen_parameter": null, "slope_cm-1_per_GPa": null, "kinetic_energy_and_motion": "O 94%; stretches Ti–O"}, {"frequency_cm-1": 654, "symmetry": "B1u", "allowed_in": "infrared", "gruneisen_parameter": null, "slope_cm-1_per_GPa": null, "kinetic_energy_and_motion": "O 90%; stretches Ti–O and Al–O"}, {"frequency_cm-1": 654, "symmetry": "B3u", "allowed_in": "infrared", "gruneisen_parameter": null, "slope_cm-1_per_GPa": null, "kinetic_energy_and_motion": "O 95%; stretches Al–O and Ti–O"}, {"frequency_cm-1": 694, "symmetry": "B1g", "allowed_in": "Raman", "gruneisen_parameter": null, "slope_cm-1_per_GPa": null, "kinetic_energy_and_motion": "O 97%; stretches Ti–O"}, {"frequency_cm-1": 721, "symmetry": "B3g", "allowed_in": "Raman", "gruneisen_parameter": null, "slope_cm-1_per_GPa": null, "kinetic_energy_and_motion": "O 93%; stretches Ti–O and Al–O"}, {"frequency_cm-1": 789, "symmetry": "B2u", "allowed_in": "infrared", "gruneisen_parameter": null, "slope_cm-1_per_GPa": null, "kinetic_energy_and_motion": "O 87%; stretches Ti–O and Al–O"}, {"frequency_cm-1": 805, "symmetry": "Ag", "allowed_in": "Raman", "gruneisen_parameter": null, "slope_cm-1_per_GPa": null, "kinetic_energy_and_motion": "O 94%; stretches Ti–O and Al–O"}], "bulk_modulus_GPa": 198, "percent_change_of_axes_for_1_percent_of_volume": {"a": 0.23, "b": 0.31, "c": 0.47}}, "structure": {"cell": {"a": 3.713, "b": 9.852, "c": 9.542}, "sites": [["Al", "4c", 0, 0.1889, 0.25], ["Ti", "8f", 0, 0.1312, 0.5737], ["O", "4c", 0, 0.7397, 0.25], ["O", "8f", 0, 0.0558, 0.1165], ["O", "8f", 0, 0.3128, 0.085]], "relaxed_in": "r²SCAN+U (U = 1.4 eV on Ti)", "starting_structure": "a calculated one from the Alexandria database"}, "ground_state": {"method": "r²SCAN+U", "program": "dft", "energy_above_hull_meV_per_atom": 37, "magnetic_order": "ferromagnetic", "kind_of_order_is_decided_in_this_method": false}, "notes_on_the_results": {"notes": ["An imaginary frequency means that in r²SCAN+U the crystal would distort along that vibration. Moving the atoms along the vibration at 686i cm⁻¹ would lower the space group to Cmc2_1.", "No shift counts as a value, since the structure is unstable as calculated.", "Its harmonic spectrum, by frozen waves, has a mode of 805i cm⁻¹ at q = (1/2, 1/2, 0), so the crystal may distort at 0 K, and all of this is for the undistorted structure. With a Hubbard U, so large an imaginary mode probably means that the electrons' calculated state is itself unstable, or nearly so, to an order of charges or orbitals that its cell or symmetry leaves out. It then doesn't show that the real crystal distorts. The numbers here are for that same state, and may be far off.", "The remaining notes are on the crystal's structure and ground state.", "The magnetic order is undecided, since the lowest states are too close to rank with confidence."]}, "run_times": {"this_property": ["r²SCAN+U relaxation in a fixed cell, 8 runs (16 atoms, 240 k-points, spin-polarised): from 12 s (2 steps) to 38 s (5 steps) on 16 vCPUs (AMD EPYC), summing to 2.6 min.", "r²SCAN+U finite-difference Γ-point phonons with their ground state, 3 runs (16 atoms, 240 k-points, spin-polarised): 5.1 to 5.5 min each on 16 vCPUs (AMD EPYC), summing to 16 min.", "Together these used 4.9 vCPU-hours."]}}